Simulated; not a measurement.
{"formula": "HfZrGe", "space_group": "P-62m", "property": "relaxed structure and formation energy", "method": {"name": "r²SCAN", "program": "dft", "known_error": "On alloys and other crystals with few anions or none in our tests, it missed measured formation enthalpies by 0.05 eV per atom and volumes by 1.5% on average. Its competing phases and elements may have used any of our builds. Put on one zero, their energies agreed within 0.13 meV per atom in nine of ten, but about one magnetic run in fifty ended in another state."}, "notes": ["A learned potential took the relaxation's first steps, and DFT finished it. No distortion of lower symmetry was looked for, except any that an order of spins or orbitals brings, so the crystal may be unstable against one.", "The values with spin–orbit coupling rest on a further run, with no atom moved. All the others leave it out.", "The hull is built from a list of measured and predicted phases of these elements, in the same method. Most of those were relaxed by a learned potential and then loosely by DFT, which in a few left the potential's cell as it was.", "In our tests the cohesive energies of 22 transition metals missed by 0.4 eV per atom on average, and a compound carries its elements' errors in proportion.", "The states at the Fermi level are averaged over about 0.1 eV.", "A label such as Ge1 counts that element's sites, in the structure's order.", "The formation energy is relative to hcp Hf, ω-Zr (lower in r²SCAN than its usual form) and diamond Ge.", "Our list of phases has no other structure of this formula, so none was compared."], "structure": {"cell": {"a": 7.373, "c": 3.792}, "sites": [["Hf", "3f", 0.2551, 0, 0], ["Zr", "3g", 0.5948, 0, 0.5], ["Ge", "1b", 0, 0, 0.5], ["Ge", "2c", "1/3", "2/3", 0]], "relaxed_in": "r²SCAN", "before_relaxation": {"source": "a calculated one from the Alexandria database", "space_group": "P-62m", "cell": {"a": 7.403, "c": 3.803}, "sites": [["Hf", "3f", 0.2562, 0, 0], ["Zr", "3g", 0.5956, 0, 0.5], ["Ge", "1b", 0, 0, 0.5], ["Ge", "2c", "1/3", "2/3", 0]]}}, "values": {"formation_energy_eV_per_atom": -0.765, "energy_above_hull_meV_per_atom": 0, "cohesive_energy_eV_per_atom": 6.08, "band_gap_eV": 0.0, "states_at_fermi_level_per_eV_per_atom": 0.43, "unenhanced_sommerfeld_coefficient_mJ_per_K2_per_mol_of_atoms": 1.01, "density_g_per_cm3": 9.55, "volume_Å3_per_atom": 19.84, "magnetic_order": "none", "formation_energy_with_spin_orbit_eV_per_atom": -0.767, "band_gap_with_spin_orbit_eV": 0.0, "states_at_fermi_level_with_spin_orbit_per_eV_per_atom": 0.43, "dimensions_of_bonding": 3, "is_polar": false, "nearest_neighbours_Å": {"Hf–Ge": 2.67, "Zr–Ge": 2.94}, "neighbours": {"Hf": "4 Ge (2 at 2.67 and 2 at 2.79 Å), 6 Zr (2 at 3.14 and 4 at 3.23 Å) and 4 Hf (2 at 3.26 and 2 at 3.79 Å)", "Zr": "5 Ge (4 at 2.94 and 1 at 2.99 Å), 6 Hf (2 at 3.14 and 4 at 3.23 Å) and 6 Zr (2 at 3.79 and 4 at 3.88 Å)", "Ge1": "6 Hf at 2.67 Å and 3 Zr at 2.99 Å", "Ge2": "3 Hf at 2.79 Å and 6 Zr at 2.94 Å"}, "shortest_distances_of_other_pairs_Å": {"Ge–Ge": 3.79}, "lowest_mixture_of_other_formulas": [{"formula": "Hf2Ge", "space_group": "I4/mcm", "share_of_atoms": 0.5, "formation_energy_eV_per_atom": -0.718, "structure_is_from": "the Materials Project"}, {"formula": "Zr2Ge", "space_group": "I4/mcm", "share_of_atoms": 0.5, "formation_energy_eV_per_atom": -0.806, "structure_is_by_analogy": true}], "energy_above_that_mixture_meV_per_atom": -3}, "notes_on_the_results": {"notes": ["The relaxed crystal is itself among the listed phases, one from Alexandria.", "No lower state came from starting with parallel or opposed spins."]}, "run_times": {"relaxation_and_ground_state": ["The learned potential PET-MAD, first guess at the structure, which DFT may not use (9 atoms): 18 s on 4 vCPUs (Intel Xeon).", "r²SCAN single point, 11 runs: from 8 s (9 atoms, 225 k-points, light settings) to 47 s (18 atoms, 5×5×5 k-mesh, spin-polarised, light settings) on 4 vCPUs (AMD EPYC), summing to 3.5 min.", "r²SCAN single point, 3 runs (18 atoms, spin-polarised, light settings): from 20 s (5×5×5 k-mesh) to 32 s (162 k-points) on 16 vCPUs (AMD EPYC), summing to 83 s.", "r²SCAN relaxation (9 atoms, 250 k-points, 6 steps): 28 s on 4 vCPUs (AMD EPYC).", "r²SCAN single point with band energies (9 atoms, 297 k-points, bands at 128 k-points): 14 s on 16 vCPUs (AMD EPYC).", "r²SCAN single point with density of states (9 atoms, 128 k-points, 1,024-point k-mesh for the density of states): 22 s on 4 vCPUs (AMD EPYC).", "r²SCAN+SOC single point with density of states (9 atoms, 128 k-points, 1,024-point k-mesh for the density of states): 27 s on 16 vCPUs (AMD EPYC).", "Together these used 51 vCPU-minutes."]}}